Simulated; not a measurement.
{"formula": "Zr3TiSb2", "space_group": "Immm", "property": "electron–phonon coupling and superconductivity", "method": {"name": "An attempt at harmonic phonons and their coupling to the electrons by linear response in r²SCAN, without spin–orbit coupling, and then at the isotropic Eliashberg equations, with an assumed μ* of 0.13, the conventional value (arXiv:cond-mat/9604124), which we take at the phonons' root mean square energy", "program": "dft", "known_error": "In our tests on 39 superconductors it gave 0.3 to 5.5 times the measured transition temperature, and typically 1.3 times, on 20 its λ was typically 1.5 times the value inferred from experiment, and a few metals that hardly superconduct, or don't, got transitions of up to 12 K."}, "caution": "Some of these results are doubtful; see the notes after them.", "values": {"electron_phonon_coupling_lambda": null, "superconducting_temperature_K": null}, "structure": {"cell": {"a": 3.953, "b": 4.213, "c": 15.644}, "sites": [["Zr", "2a", 0, 0, 0], ["Zr", "4j", 0.5, 0, 0.176], ["Ti", "2c", 0.5, 0.5, 0], ["Sb", "4j", 0.5, 0, 0.3645]], "relaxed_in": "r²SCAN", "starting_structure": "a calculated one from the Alexandria database"}, "ground_state": {"method": "r²SCAN", "program": "dft", "energy_above_hull_meV_per_atom": 0, "magnetic_order": "antiferromagnetic"}, "notes_on_the_results": {"notes": ["No value is given. The ground state has moments, which a run in PBEsol didn't keep, and this calculation is of the crystal without them.", "The run's numbers follow all the same. They may be far off.", "The DFT code relaxed the crystal again in r²SCAN, where its volume is 0.4% smaller. Linear response gave its harmonic phonons and their coupling to the electrons, on a mesh that stands for a supercell 12 Å wide. The electrons' smearing of 0.4 eV, with which the phonons were calculated, can hide a weak charge-density wave. For the sums over the Fermi surface, the phonons and their coupling were interpolated onto a much denser mesh.", "Coupling: λ = 0.29, with 0.51 states per eV per atom at r²SCAN's Fermi level. The phonons that couple have a logarithmic mean of 15.4 meV and a root mean square of 19.5 meV, so λ⟨ω²⟩ = 109 meV². That product goes inversely as the mass of the atoms that move, so it weighs light atoms most, and compares the strength of scattering only between crystals of like masses. The highest phonon is 37.7 meV.", "Phonons under 17.5 meV give half of λ. By wavevector, the 39% of the zone that couples most strongly gives half. The three lowest of the 18 branches give 31%. By the atoms that move, Zr gives 0.14, Ti gives 0.05 and Sb gives 0.09.", "Transition: the isotropic Eliashberg equations give none down to 0.1 K with an assumed repulsion of μ* = 0.13, or even 0.10.", "The coupling makes the electrons 1 + λ = 1.29 times as heavy, and with that their heat capacity over the temperature is γ = 9.36 mJ/(mol K²) per formula unit. The bands alone give a plasma energy of E = 3.4 eV and a Fermi speed of v = 0.43 × 10⁶ m/s, in the mean over directions. With no isotropic transition, no gap, penetration depth or coherence length is given.", "With an eighth of the points on the mesh for the Fermi surface, λ comes out within 1%. The full mesh's density of states is within 3% of the converged one. The phonons' own mesh wasn't refined. The phonons were calculated directly at none of the wavevectors that would double the primitive cell, so an instability there could be missed.", "The remaining notes are on the crystal's structure and ground state.", "Only some starts reach its moments, and DFT often gives such a metal moments that the real one lacks, so this one's may not be real."]}, "run_times": {"this_property": ["r²SCAN single point, 2 runs (6 atoms): 7 s (64 k-points) and 23 s (720 k-points) on 4 vCPUs (Intel Xeon).", "r²SCAN relaxation (6 atoms, 320 k-points, 6 steps): 29 s on 4 vCPUs (Intel Xeon).", "r²SCAN DFPT electron–phonon coupling with its ground state, Boltzmann resistivity and Eliashberg equations (6 atoms, 243 k-points, 9-point q-mesh, 4,608-point fine k- and q-mesh): 23 min on 60 vCPUs (Intel Xeon).", "Together these used 23 vCPU-hours."]}}